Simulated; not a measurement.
{"formula": "AgAlGeO4", "space_group": "I-4", "property": "band gap under pressure", "method": {"name": "r²SCAN, from cells of slightly less and more volume with the shape and atoms relaxed, at 0 K", "program": "dft", "known_error": "In our tests of r²SCAN on nine mostly stiff crystals without moments, the gap's dE/d ln V was on average 1.0 eV from the measured one and its dE/dP 7 meV per GPa, though a soft crystal's error per GPa can be many times that."}, "notes": ["The remaining notes are on the crystal's structure and ground state.", "r²SCAN puts Cu's and Ag's filled d levels too high, so such a compound's gap is typically 0.8 to 1.5 eV too narrow, and can close."], "caution": "Some of these results are doubtful; see the notes after them.", "structure": {"cell": {"a": 5.059, "c": 7.82}, "sites": [["Ag", "2a", 0, 0, 0], ["Al", "2b", 0, 0, 0.5], ["Ge", "2c", 0, 0.5, 0.25], ["O", "8g", 0.1417, 0.2533, 0.3764]], "relaxed_in": "r²SCAN", "starting_structure": "a calculated one from the Alexandria database"}, "values": {"gap_slope_with_pressure_meV_per_GPa": -18.2, "gap_slope_with_log_volume_eV": 1.43, "least_direct_gap_slope_with_log_volume_eV": 0.36, "hydrostatic_bulk_modulus_GPa": 78.5}, "ground_state": {"method": "r²SCAN", "program": "dft", "energy_above_hull_meV_per_atom": 63, "band_gap_eV": 2.17, "magnetic_order": "none"}, "notes_on_the_results": {"notes": ["With 2% less and more volume (steps of 0.02 in ln V), and the shape and atoms relaxed, the pressure changes by +1.62 and −1.52 GPa, which is a bulk modulus of 78.5 GPa. Each 1% of volume changes a by 0.30% and c by 0.41%.", "The r²SCAN gap changes by −29 meV when squeezed and by +28 meV when stretched, so dE/d ln V is 1.43 eV and dE/dP is −18.2 meV per GPa.", "The least direct gap changes by −6 meV when squeezed and by +8 meV when stretched, so its dE/d ln V is 0.36 eV and its dE/dP is −4.6 meV per GPa.", "A slope of under 1 eV in the volume is within the method's error, so even its sign is unsure."]}, "run_times": {"this_property": ["r²SCAN relaxation in a fixed cell, 7 runs (7 atoms, 432 k-points): from 6 s (2 steps) to 11 s (4 steps) on 16 vCPUs (AMD EPYC), summing to 60 s.", "r²SCAN single point with band energies, 3 runs (7 atoms, 5×5×5 k-mesh, bands at 43 k-points): 8 s each on 4 vCPUs (AMD EPYC), summing to 24 s.", "Together these used 18 vCPU-minutes."]}}